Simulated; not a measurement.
{"property": "adsorption energy", "adsorbate": "Si2H6", "adsorbate_name": "disilane", "adsorbate_formula": "H6Si2", "surface": "α-quartz SiO₂(0001) with 9.7 geminal silanols per nm²", "series": ["Adsorption of Si2H6 on hydroxylated SiO₂, changing its form and face"], "definition": "The energy of the slab with one adsorbate, less those of the relaxed clean slab and the free adsorbate, so that a negative one means binding. It has no zero-point, thermal or spin–orbit term.", "method": "Plane-wave PAW DFT, with a dipole correction and Gaussian smearing of 0.01 eV, extrapolated to none. r²SCAN+rVV10 relaxed the slabs at a cutoff of 570 eV with the Γ point. rev-vdW-DF2, RPBE-D3, HSE06-D3 and ωB97M-V are self-consistent single points on those structures, at 510 eV (570 for ωB97M-V). D3 is the dftd3 library's, with zero damping for RPBE and Becke–Johnson damping for HSE06. The free adsorbate is in a box, at Γ. The DFT code's cutoffs are the middle of a smooth edge, and its single points have its search for lower electronic states. The slab's runs have no spin, and that with the adsorbate was tested for a magnetic state.", "slab": "The slab was cut from the bulk crystal, with five planes of Si. Its lowest layers are held at the bulk's places, and their cut bonds are capped with OH. Its top was annealed with the learned potential PET-MAD-S 1.6, and r²SCAN+rVV10 then chose among several forms. Its cell has 35 Si, 84 O and 28 H, and one adsorbate on one side, which is 0.70 per nm².", "search": "The learned potential PET-MAD with D3 proposed poses from 80 starts and 48 further moves. DFT took a few steps in 10 trials, and went on to relax 4. The search was for the whole molecule, and didn't look for its reactions, whose products may lie much lower. Starts were put in contact, so a barrier may lie between the gas and a structure here.", "known_errors": "Against 14 measured energies of small molecules on hydroxylated silica, r²SCAN+rVV10 failed our check. It missed them by 0.51 eV on average (95% of their mean), mostly binding too strongly, and changes between like cases by 0.30 eV (326%). The other methods' errors in the energies were 83% in rev-vdW-DF2, 78% in RPBE-D3, 101% in HSE06-D3 and 93% in ωB97M-V. All but one of those cases set a powder against the best site of a small patch of glass, which has deep hollows and strained Si. They leave out additions across a Si–O bond, by a rule made after the first results. On quartz, the one crystal, r²SCAN+rVV10's error was 5%. None of those adsorbates had Si. In 76 adsorptions of molecules on silicon and, less often, its oxide and nitride, mostly weak ones, the mean differences from our values corrected to CCSD(T) were 8% (0.05 eV) for r²SCAN+rVV10, 10% for rev-vdW-DF2, 12% for ωB97M-V, 15% for RPBE-D3 and 17% for HSE06-D3. In 70 random cases, two searches that were at least as thorough as this one differed by over 0.05 eV in five (by up to 1.2 eV, or about 50%), and in a sixth only one of them found a minimum with the molecule whole. So a lower structure is missed in a few per cent or more. In 25 cases, 1.3 to 2 times the area moved the energy by 0.02 eV on average (1%), and 0.19 at most. In 27 cases on nine crystalline faces, a slab half as thick again moved it by 0.01 eV on average (1%) and 0.08 at most, but on rutile TiO₂(110) the thickness moved it by up to 0.3 eV (12%).", "adsorption_energy_eV": {"r²SCAN+rVV10": -0.32, "rev-vdW-DF2": -0.27, "RPBE-D3": -0.27, "HSE06-D3": -0.36, "ωB97M-V": -0.36}, "agreement": "The 5 functionals agree on the sign. They span 0.09 eV, or 28% of r²SCAN+rVV10's value.", "in_r²SCAN+rVV10": {"geometry": {"about": "A bond here is a distance within 0.4 Å of the sum of two covalent radii, or 0.3 Å with H.", "binding": "No atom of it is within bonding distance of the surface, and it has no ordinary hydrogen bond.", "pair_that_comes_nearest_to_a_bond_ang": {"adsorbate Si to surface O": 3.3}, "height_of_its_lowest_Si_over_the_outermost_O_ang": 2.66, "its_most_changed_bonds_free_and_adsorbed_ang": {"Si–Si": [[2.335, 2.339]], "Si–H": [[1.485, 1.484], [1.485, 1.486], [1.485, 1.486], [1.485, 1.486]]}, "largest_move_in_the_slab_but_for_H_ang": {"O": 0.03}, "shortest_distance_to_its_periodic_images_ang": 8.68}, "parts_of_the_energy_eV": {"straining_the_slab": 0.0, "straining_the_adsorbate": 0.0, "joining_the_two_in_those_shapes": -0.33}, "rVV10's_term_within_the_whole_eV": -0.2, "bader_charges_e": {"warning": "Some basins in these runs were ill defined or lay off the nuclei, so these charges are less sure than usual.", "net_on_the_adsorbate's_atoms": 0.02}, "dipole_of_the_free_adsorbate_debye": 0.0, "shift_of_the_vacuum_level_on_adsorption_eV": -0.01, "structure": {"about": "In Å, from the slab's nearest atom, with z along the outward normal.", "cell_ang": [[12.878, 0.0, 0.0], [-6.439, 11.153, 0.0], [0.0, 0.0, 30.0]], "adsorbate": ["Si -3.32 -2.12 3.06", "H -3.45 -2.31 4.53", "H -4.63 -2.39 2.43", "H -2.33 -3.11 2.55", "Si -2.59 0.06 2.63", "H -3.64 1.05 2.98", "H -2.24 0.24 1.20", "H -1.37 0.35 3.43"], "nearest_atoms_of_the_slab": ["H 0.00 0.00 0.00", "H -1.29 -1.97 0.09", "O -2.77 -0.18 -1.42", "H -3.68 -3.21 -0.04", "H -2.20 2.80 0.10", "O -4.93 -0.19 0.09", "H -4.59 1.59 -0.01", "O -0.33 -1.78 0.10", "O -3.27 -2.34 -0.23", "Si -4.01 -1.08 -0.93", "O 0.42 0.86 -0.21", "O -1.25 3.01 0.10", "O -4.19 2.45 -0.21", "H -5.88 -0.39 0.09", "Si -0.33 2.11 -0.91", "O -4.01 -4.96 0.09", "H -4.97 -5.15 0.09", "O -1.24 1.75 -2.21"]}}, "orbital_levels_from_the_vacuum_eV": {"about": "A thin slab's edges differ from a thick crystal's, and may be those of either face. An empty level within 1.2 eV of the vacuum is left out.", "r²SCAN+rVV10": {"clean_slab_over_the_whole_zone": {"highest_filled": -8.37, "lowest_empty": -1.91}, "free_adsorbate": {"highest_filled": -7.5}, "with_the_adsorbate_on_the_mesh": {"highest_filled": -7.57, "lowest_empty": -1.89, "shares_of_those_on_the_adsorbate": [0.98, 0.01]}}, "HSE06": {"clean_slab_over_the_whole_zone": {"highest_filled": -9.29, "lowest_empty": -1.64}, "free_adsorbate": {"highest_filled": -8.0}, "with_the_adsorbate_on_the_mesh": {"highest_filled": -8.04, "lowest_empty": -1.63, "shares_of_those_on_the_adsorbate": [0.99, 0.02]}}}, "runs_below": "They are those on the slab with its adsorbate, and any that ran out of memory. The references' had like inputs, and are left out with their warnings. The first steps were stopped after six on purpose, which the DFT code can call a failure.", "run_times": ["search for poses with the learned potential PET-MAD-S 1.6.0 and D3 (155 atoms): 2,173 s on 16 vCPUs (AMD EPYC).", "r²SCAN+rVV10 first steps from several poses in the DFT code, 3 runs (155 atoms): 153 to 386 s each on 8 vCPUs (AMD EPYC).", "r²SCAN+rVV10 relaxation, 3 runs (155 atoms): 38 to 157 s each on 8 vCPUs (AMD EPYC).", "r²SCAN+rVV10 single point, 2 runs (155 atoms): 148 to 164 s each on 8 vCPUs (AMD EPYC).", "rev-vdW-DF2 and RPBE single points (155 atoms): 38 s on 8 vCPUs (AMD EPYC).", "HSE06 single point (155 atoms): 15 s on one H200.", "ωB97M-V single point (155 atoms): 21 s on one H200."]}